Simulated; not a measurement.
{"formula": "FeZr3F15", "space_group": "R-3c", "property": "relaxed structure and formation energy", "method": {"name": "r²SCAN+U (U = 2.5 eV on Fe)", "program": "dft", "known_error": "On oxides and halides with a U in our tests, it missed measured formation enthalpies by 0.03 eV per atom and volumes by 1% on average. Its competing phases and elements may have used any of our builds. Put on one zero, their energies agreed within 0.13 meV per atom in nine of ten, but about one magnetic run in fifty ended in another state."}, "notes": ["A learned potential took the relaxation's first steps, and DFT finished it. No distortion of lower symmetry was looked for, except any that an order of spins or orbitals brings, so the crystal may be unstable against one.", "The hull is built from a list of measured and predicted phases of these elements, in the same method. Most of those were relaxed by a learned potential and then loosely by DFT, which in a few left the potential's cell as it was.", "The energies of the metals with a U, and of O₂, F₂ and Cl₂, each have a shift that is fitted to measured formation enthalpies.", "In our tests on fluorides of Cr and Co, the method favoured the metal's higher valence by about 0.2 eV per metal atom, which bears on the energy above the hull.", "A label such as F1 counts that element's sites, in the structure's order.", "The formation energy is relative to Fe's fitted energy, ω-Zr (not its usual form) and F₂'s fitted energy.", "Our list of phases has no other structure of this formula, so none was compared.", "In our tests on five chlorides and bromides, the gap in r²SCAN with a U was up to 1.5 eV too narrow. We have tested no fluoride, whose gap may be several eV too narrow.", "r²SCAN+U can choose the wrong magnetic order, or give one to a crystal that really has none."], "caution": "Some of these results are doubtful; see the notes after them.", "structure": {"cell": {"a": 11.95, "c": 11.059}, "sites": [["Fe", "6a", 0, 0, 0.25], ["Zr", "18e", 0.432, 0, 0.25], ["F", "18e", 0.7077, 0, 0.25], ["F", "36f", 0.0579, 0.4808, 0.6227], ["F", "36f", 0.0734, 0.155, 0.1486]], "relaxed_in": "r²SCAN+U (U = 2.5 eV on Fe)", "before_relaxation": {"source": "a guess, made by putting other elements into another crystal's structure, and relaxing or resizing it with learned potentials", "space_group": "R-3c", "cell": {"a": 11.975, "c": 11.001}, "sites": [["Fe", "6a", 0, 0, 0.25], ["Zr", "18e", 0.4316, 0, 0.25], ["F", "18e", 0.7067, 0, 0.25], ["F", "36f", 0.0561, 0.4798, 0.622], ["F", "36f", 0.0745, 0.1544, 0.1477]]}}, "values": {"formation_energy_eV_per_atom": -3.757, "energy_above_hull_meV_per_atom": 5, "band_gap_eV": 4.17, "gap_is_direct": false, "least_direct_gap_eV": 4.38, "density_g_per_cm3": 4.48, "volume_Å3_per_atom": 12.0, "magnetic_order": "ferromagnetic", "kind_of_order_is_decided_in_this_method": false, "net_moment_μB_per_formula_unit": 5.0, "dimensions_of_bonding": 3, "is_polar": false, "nearest_neighbours_Å": {"Fe–F": 1.96, "Zr–F": 2.07}, "neighbours": {"Fe": "6 F at 1.96 Å [FeF₆ octahedron]", "Zr": "8 F at 2.07 to 2.16 Å [ZrF₈ triangular dodecahedron]", "F1": "2 Zr at 2.11 Å (175° apart)", "F2": "2 Zr at 2.07 and 2.09 Å (148° apart)", "F3": "1 Fe at 1.96 Å and 1 Zr at 2.16 Å (Fe–F–Zr 152°)"}, "shortest_distances_of_other_pairs_Å": {"Fe–Zr": 3.99, "Zr–Zr": 3.99}, "lowest_mixture_of_other_formulas": [{"formula": "ZrF4", "space_group": "P2_1/c", "share_of_atoms": 0.789, "formation_energy_eV_per_atom": -4.062, "structure_is_from": "the Materials Project"}, {"formula": "FeF3", "space_group": "R-3c", "share_of_atoms": 0.21, "formation_energy_eV_per_atom": -2.638, "structure_is_from": "the Materials Project"}], "energy_above_that_mixture_meV_per_atom": 5}, "notes_on_the_results": {"notes": ["The lowest orders that were compared lie within 1 meV per magnetic atom of each other, so in this method the crystal would order only below about 10 K, if at all, unless other pairs of spins couple more strongly.", "Through its 6 F, Fe shares corners with 6 Zr. Through its 8 F, Zr shares corners with 2 Fe and 6 Zr.", "The relaxed crystal is itself among the listed phases, one built by analogy with a form of InZr₃F₁₅.", "The magnetic order is undecided, since the lowest states are too close to rank with confidence.", "Occupations of the d shells' natural orbitals, out of 1 for each spin, with U = 2.5 eV on Fe: Fe, majority 0.99 × 5 and minority 0.19 × 2, 0.08 × 3.", "The band gap runs from the top of the valence bands at the zone-boundary point k = (0.5, 0.5, 0) in the majority spin to the bottom of the conduction bands at the zone-boundary point k = (0.5, 0.5, 0) in the other. The least direct gap within one spin lies at the zone-boundary point k = (0.5, 0.5, 0). Here k is in the reciprocal axes of the conventional cell."]}, "run_times": {"relaxation_and_ground_state": ["The learned potential PET-OMat, first guess at the structure, which DFT may not use (38 atoms): 10 s on 4 vCPUs (AMD EPYC).", "r²SCAN+U single point, 6 runs (38 atoms): from 15 s (3×3×3 k-mesh, light settings) to 38 s (3×3×3 k-mesh, spin-polarised, light settings) on 4 vCPUs (AMD EPYC), summing to 2.5 min.", "r²SCAN+U single point, 6 runs (spin-polarised): from 10 s (38 atoms, 32 k-points, light settings) to 39 s (38 atoms, 100 k-points) on 16 vCPUs (AMD EPYC), summing to 2.0 min.", "r²SCAN+U relaxation (38 atoms, 3×3×3 k-mesh, spin-polarised, 6 steps): 28 s on 16 vCPUs (AMD EPYC).", "r²SCAN+U single point with band energies, 2 runs (38 atoms, 100 k-points, spin-polarised): 24 s (bands at 19 k-points) and 30 s (bands at 25 k-points) on 16 vCPUs (AMD EPYC).", "Together these used 66 vCPU-minutes."]}}